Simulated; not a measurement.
{"formula": "CaAg2MgF6", "space_group": "P2_1/c", "property": "refractive index and optical absorption", "method": {"name": "r²SCAN by independent particles, moved to HSE06's gap, without excitons, local fields, phonons or spin–orbit coupling", "program": "dft", "known_error": "In our tests on 54 crystals with direct gaps over 1.2 eV, it missed the refractive index measured below the gap by 3% on average, while Abbe numbers were about a quarter too high, and absorption near the edge was often only half the measured."}, "notes": ["The onsets rest on HSE06's gap, which is too narrow in such halides, and leave out excitons, which lower a real edge and so take back part of that error. In our tests on five, that gap lay from 1.5 eV under the measured edge of absorption to 0.3 above it.", "The remaining notes are on the crystal's structure and ground state.", "r²SCAN puts Cu's and Ag's filled d levels too high, so such a compound's gap is typically 1 to 2 eV too narrow, and can close."], "caution": "Some of these results are doubtful; see the notes after them.", "structure": {"cell": {"a": 5.703, "b": 5.812, "c": 9.879, "beta": 124.78}, "sites": [["Ag", "4e", 0.2645, 0.0446, 0.7503], ["Ca", "2a", 0, 0, 0], ["Mg", "2d", 0.5, 0, 0.5], ["F", "4e", 0.1645, 0.0345, 0.2668], ["F", "4e", 0.2759, 0.6937, 0.0524], ["F", "4e", 0.3682, 0.2223, 0.0569]], "relaxed_in": "r²SCAN", "starting_structure": "a calculated one from the Alexandria database"}, "values": {"refractive_index_at_long_wavelengths": 1.56, "electronic_permittivity": 2.45, "refractive_index_at_589_nm": 1.58, "birefringence_at_long_wavelengths": 0.003, "birefringence_at_589_nm": 0.003, "abbe_number": 63, "onset_of_direct_absorption_at_1_per_μm_eV": 5.04, "onset_above_band_gap_eV": 0.75, "onset_of_direct_absorption_at_10_per_μm_eV": 7.07, "direct_absorption_at_589_nm_per_μm": 0, "efficiency_of_an_ideal_solar_cell_0.5_μm_thick_by_direct_absorption_percent": 0.0}, "ground_state": {"method": "r²SCAN", "program": "dft", "energy_above_hull_meV_per_atom": 37, "magnetic_order": "none"}, "notes_on_the_results": {"notes": ["Every transition is moved up by 1.53 eV, which makes the least direct gap 4.41 eV, as in HSE06. The band gap in HSE06 is 4.29 eV, and without phonons nothing is absorbed between the two.", "The transition across r²SCAN's least direct gap, at Γ, is forbidden or nearly so: its Kane energy 2|p|²/m is under 0.01 eV. The first transition at that point whose mean Kane energy is 1 eV or more lies 2.45 eV higher.", "Direct absorption that is under 1 per μm, but can still matter in a thick piece, begins at the least direct gap of 4.41 eV.", "Some polarisation reaches 1 per μm at 4.96 eV, and at 5.15 eV all of them do, a spread of 0.19 eV. The first polarisation lies along a and the last perpendicular to the ab plane, 89° apart.", "Up to 11 eV, the mean ε₂, smoothed, has a peak of 2.5 at 10.0 eV.", "Spin–orbit coupling, which is left out, narrows the band gap by 0.10 eV, and may move the onsets by as much."]}, "run_times": {"this_property": ["HSE06 single point with band energies (20 atoms, 36 k-points, bands at 6 k-points): 37 s on 16 vCPUs (AMD EPYC).", "r²SCAN single point with independent-particle optics, 2 runs (20 atoms, 72 k-points): 28 s (1 k-point for the optics, 42 empty bands) and 9.1 min (69 empty bands) on 4 vCPUs (AMD EPYC).", "Together these used 48 vCPU-minutes."]}}